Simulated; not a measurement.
{"series": "The ions of CoHL (L neutral), in the gas", "what_changes": "the ligand L", "about": "These values are gathered from the members' own records, and the series may have further members that aren't given here. A pair of members is compared in the methods that have both. The methods disagree on it if two put it in opposite orders, each by more than any stated margin, and it's otherwise too close to tell if one is within that margin. Signs are counted likewise. A percentage is null where the mean size is within the margin. Agreement between methods doesn't show that they're right.", "quantities": [{"quantity": "the vertical ionisation energy, in eV", "methods_and_checks": ["Single points in PySCF, in a triple-zeta basis with diffuse functions (quadruple zeta for CCSD(T)), on ωB97X-D3(BJ) structures, with a shared spin–orbit shift and, unless the value is vertical, zero-point energy. A member may never have been made. The check that follows covers only the members that are marked as within it. On 24 measured vertical ionisation energies of transition metals' compounds (d⁰ and d¹⁰ halides and oxides, metallocenes and two carbonyls), ωB97M-V is off by a mean of 0.22 eV (2.3%), which passes the limit of 5% that was set beforehand, as do its trends."], "members": [{"member": "CoH(cod) (L = cod, 1,5-cyclooctadiene)", "note": "The methods disagree on the spin of CoH(cod): the singlet is lower in B2GP-PLYP-D3(BJ), by up to 0.25 eV. The relaxed CoH(cod) is taken as the triplet in every method. In the reference determinant of B2GP-PLYP-D3(BJ), CoH(cod) is a mixture of spins (⟨S²⟩ is 2.61, against 2.00 for a pure triplet), which makes B2GP-PLYP-D3(BJ) less sure. Its own record has more doubts.", "ωB97M-V": 6.63, "PBE0-D3(BJ)": 6.55, "r²SCAN-D4": 6.74, "B2GP-PLYP-D3(BJ)": 6.29}, {"member": "CoH(chd) (L = chd, 1,3-cyclohexadiene)", "note": "In the reference determinant of CCSD(T), CoH(chd) is a mixture of spins (⟨S²⟩ is 2.37, against 2.00 for a pure triplet), which makes CCSD(T) and B2GP-PLYP-D3(BJ) less sure.", "ωB97M-V": 7.52, "PBE0-D3(BJ)": 7.49, "r²SCAN-D4": 7.6, "B2GP-PLYP-D3(BJ)": 7.35, "CCSD(T)": 7.57}, {"member": "CoH(CO) (L = CO, carbonyl)", "ωB97M-V": 8.71, "PBE0-D3(BJ)": 8.75, "r²SCAN-D4": 9.09, "B2GP-PLYP-D3(BJ)": 9.13, "CCSD(T)": 8.72}], "agreement": {"margin": 0.05, "all methods": {"on_each_member's_sign": {"agree": 3, "disagree": 0}, "on_each_pair's_order": {"agree": 3, "disagree": 0}}, "PBE0-D3(BJ) against ωB97M-V": {"on_each_member's_sign": {"agree": 3, "disagree": 0}, "on_each_pair's_order": {"agree": 3, "disagree": 0}, "mean_difference": -0.0233, "mean_absolute_difference_as_percent_of_the_mean_size": 0.7, "mean_absolute_difference_in_changes_between_members_as_percent_of_their_mean_size": 5.8}, "r²SCAN-D4 against ωB97M-V": {"on_each_member's_sign": {"agree": 3, "disagree": 0}, "on_each_pair's_order": {"agree": 3, "disagree": 0}, "mean_difference": 0.19, "mean_absolute_difference_as_percent_of_the_mean_size": 2.5, "mean_absolute_difference_in_changes_between_members_as_percent_of_their_mean_size": 14.4}, "B2GP-PLYP-D3(BJ) against ωB97M-V": {"on_each_member's_sign": {"agree": 3, "disagree": 0}, "on_each_pair's_order": {"agree": 3, "disagree": 0}, "mean_difference": -0.03, "mean_absolute_difference_as_percent_of_the_mean_size": 4.1, "mean_absolute_difference_in_changes_between_members_as_percent_of_their_mean_size": 36.5}, "CCSD(T) against ωB97M-V": {"on_each_member's_sign": {"agree": 2, "disagree": 0}, "on_each_pair's_order": {"agree": 1, "disagree": 0}, "mean_difference": 0.03, "mean_absolute_difference_as_percent_of_the_mean_size": 0.4, "mean_absolute_difference_in_changes_between_members_as_percent_of_their_mean_size": 3.4}}}, {"quantity": "the adiabatic ionisation energy, in eV", "methods_and_checks": ["Single points in PySCF, in a triple-zeta basis with diffuse functions (quadruple zeta for CCSD(T)), on ωB97X-D3(BJ) structures, with a shared spin–orbit shift and, unless the value is vertical, zero-point energy. A member may never have been made. Each ion has the lowest form that any start reached. Other isomers weren't searched for, and may lie lower. The check that follows covers only the members that are marked as within it. On 23 measured adiabatic ionisation energies of transition metals' compounds (small oxides, carbonyls, Cp compounds and three monofluorides), ωB97M-V is off by a mean of 0.22 eV (2.9%), which passes the limit of 5% that was set beforehand, as do its trends."], "members": [{"member": "CoH(cod) (L = cod, 1,5-cyclooctadiene)", "note": "CoH(cod)⁺ has 1 stretched or broken Co–H bond (2.76 Å) and 1 new C–H contact at a bonding distance (1.11 Å). So this value isn't comparable with an intact ion's. The methods disagree on the spin of CoH(cod): the singlet is lower in B2GP-PLYP-D3(BJ), by up to 0.25 eV. The relaxed CoH(cod) is taken as the triplet in every method. In the reference determinant of B2GP-PLYP-D3(BJ), CoH(cod) is a mixture of spins (⟨S²⟩ is 2.61, against 2.00 for a pure triplet), which makes B2GP-PLYP-D3(BJ) less sure. Its own record has more doubts.", "ωB97M-V": 6.34, "PBE0-D3(BJ)": 6.19, "r²SCAN-D4": 6.28}, {"member": "CoH(chd) (L = chd, 1,3-cyclohexadiene)", "note": "CoH(chd)⁺ has 1 new C–H contact at a bonding distance (1.14 Å). So this value isn't comparable with an intact ion's. In the reference determinant of CCSD(T), CoH(chd) is a mixture of spins (⟨S²⟩ is 2.37, against 2.00 for a pure triplet), which makes CCSD(T) and B2GP-PLYP-D3(BJ) less sure. In ωB97M-V, CoH(chd)⁺ is a mixture of spins (⟨S²⟩ is 1.17, against 0.75 for a pure doublet), and no energy is corrected for that.", "ωB97M-V": 6.7, "PBE0-D3(BJ)": 6.7, "r²SCAN-D4": 6.88, "B2GP-PLYP-D3(BJ)": 6.37, "CCSD(T)": 6.75}, {"member": "CoH(CO) (L = CO, carbonyl)", "note": "The methods disagree on the spin of CoH(CO)⁺: the doublet is lower in r²SCAN-D4, by up to 0.13 eV. The relaxed CoH(CO)⁺ is taken as the quartet in every method.", "ωB97M-V": 8.13, "PBE0-D3(BJ)": 8.27, "r²SCAN-D4": 8.7, "B2GP-PLYP-D3(BJ)": 8.66, "CCSD(T)": 8.27}]}, {"quantity": "the adiabatic electron affinity, in eV", "methods_and_checks": ["Single points in PySCF, in a triple-zeta basis with diffuse functions (quadruple zeta for CCSD(T)), on ωB97X-D3(BJ) structures, with a shared spin–orbit shift and, unless the value is vertical, zero-point energy. A member may never have been made. Each ion has the lowest form that any start reached. Other isomers weren't searched for, and may lie lower. The check that follows covers only the members that are marked as within it. On 36 measured adiabatic electron affinities of transition metals' compounds (mostly oxides and carbonyls, with only two halides), ωB97M-V is off by a mean of 0.20 eV (9.8%), which passes the limit of 12% that was set beforehand, as do its trends."], "members": [{"member": "CoH(cod) (L = cod, 1,5-cyclooctadiene)", "note": "The methods disagree on the spin of CoH(cod): the singlet is lower in B2GP-PLYP-D3(BJ), by up to 0.25 eV. The relaxed CoH(cod) is taken as the triplet in every method. In the reference determinant of B2GP-PLYP-D3(BJ), CoH(cod) is a mixture of spins (⟨S²⟩ is 2.61, against 2.00 for a pure triplet), which makes B2GP-PLYP-D3(BJ) less sure. Its own record has more doubts.", "ωB97M-V": 0.44, "PBE0-D3(BJ)": 0.51, "r²SCAN-D4": 0.82, "B2GP-PLYP-D3(BJ)": 0.44}, {"member": "CoH(chd) (L = chd, 1,3-cyclohexadiene)", "note": "The methods disagree on the spin of CoH(chd)⁻: the doublet is lower in r²SCAN-D4 and B2GP-PLYP-D3(BJ), by up to 0.34 eV. The relaxed CoH(chd)⁻ is taken as the quartet in every method. In the reference determinant of CCSD(T), CoH(chd) is a mixture of spins (⟨S²⟩ is 2.37, against 2.00 for a pure triplet), which makes CCSD(T) and B2GP-PLYP-D3(BJ) less sure.", "ωB97M-V": 0.59, "PBE0-D3(BJ)": 0.58, "r²SCAN-D4": 0.54, "B2GP-PLYP-D3(BJ)": 0.66, "CCSD(T)": 0.63}, {"member": "CoH(CO) (L = CO, carbonyl)", "note": "The double hybrid lies 0.69 eV outside the other functionals' range for this value. Either side may be wrong, as where one determinant describes a species badly. In ωB97M-V, CoH(CO)⁻ is a mixture of spins (⟨S²⟩ is 1.04, against 0.75 for a pure doublet), and no energy is corrected for that.", "ωB97M-V": 1.0, "PBE0-D3(BJ)": 1.06, "r²SCAN-D4": 1.37, "B2GP-PLYP-D3(BJ)": 0.31, "CCSD(T)": 1.34}], "agreement": {"margin": 0.05, "all methods": {"on_each_member's_sign": {"agree": 3, "disagree": 0}, "on_each_pair's_order": {"agree": 0, "disagree": 3}}, "PBE0-D3(BJ) against ωB97M-V": {"on_each_member's_sign": {"agree": 3, "disagree": 0}, "on_each_pair's_order": {"agree": 3, "disagree": 0}, "mean_difference": 0.04, "mean_absolute_difference_as_percent_of_the_mean_size": 6.9, "mean_absolute_difference_in_changes_between_members_as_percent_of_their_mean_size": 14.3}, "r²SCAN-D4 against ωB97M-V": {"on_each_member's_sign": {"agree": 3, "disagree": 0}, "on_each_pair's_order": {"agree": 2, "disagree": 1}, "mean_difference": 0.233, "mean_absolute_difference_as_percent_of_the_mean_size": 39.4, "mean_absolute_difference_in_changes_between_members_as_percent_of_their_mean_size": 76.8}, "B2GP-PLYP-D3(BJ) against ωB97M-V": {"on_each_member's_sign": {"agree": 3, "disagree": 0}, "on_each_pair's_order": {"agree": 1, "disagree": 2}, "mean_difference": -0.207, "mean_absolute_difference_as_percent_of_the_mean_size": 37.4, "mean_absolute_difference_in_changes_between_members_as_percent_of_their_mean_size": 135.7}, "CCSD(T) against ωB97M-V": {"on_each_member's_sign": {"agree": 2, "disagree": 0}, "on_each_pair's_order": {"agree": 1, "disagree": 0}, "mean_difference": 0.19, "mean_absolute_difference_as_percent_of_the_mean_size": 23.9, "mean_absolute_difference_in_changes_between_members_as_percent_of_their_mean_size": 73.2}}}, {"quantity": "the peak of the total cross section for ionisation by electrons, in Å²", "methods_and_checks": ["The binary-encounter-Bethe (BEB) model, on PySCF's Hartree–Fock orbitals with its threshold moved to DFT's ionisation energy, or on G₀W₀'s levels from ωB97X-D3(BJ). Both have core potentials beyond Ne. On 1 measured peak cross section of a transition metal's compound, BEB on Hartree–Fock's levels is off by 0.30 Å² (2.0%), but that is too few to judge."], "members": [{"member": "CoH(cod) (L = cod, 1,5-cyclooctadiene)", "note": "Hartree–Fock's electronic state is only partly like DFT's, so the sum on its levels is rougher than usual. The methods disagree on the spin of CoH(cod): the singlet is lower in B2GP-PLYP-D3(BJ), by up to 0.25 eV. The relaxed CoH(cod) is taken as the triplet in every method. Its own record has more doubts.", "BEB on Hartree–Fock's levels": 21.9, "BEB on G₀W₀'s levels": 25.6}, {"member": "CoH(chd) (L = chd, 1,3-cyclohexadiene)", "note": "In the reference determinant of CCSD(T), CoH(chd) is a mixture of spins (⟨S²⟩ is 2.37, against 2.00 for a pure triplet), which makes CCSD(T) and B2GP-PLYP-D3(BJ) less sure.", "BEB on Hartree–Fock's levels": 16.6, "BEB on G₀W₀'s levels": 19.6}, {"member": "CoH(CO) (L = CO, carbonyl)", "BEB on Hartree–Fock's levels": 6.55, "BEB on G₀W₀'s levels": 7.72}], "agreement": {"BEB on G₀W₀'s levels against BEB on Hartree–Fock's levels": {"on_each_member's_sign": {"agree": 3, "disagree": 0}, "on_each_pair's_order": {"agree": 3, "disagree": 0}, "mean_difference": 2.62, "mean_absolute_difference_as_percent_of_the_mean_size": 17.5, "mean_absolute_difference_in_changes_between_members_as_percent_of_their_mean_size": 16.5}}}, {"quantity": "the mean static electronic polarisability, in Å³", "methods_and_checks": ["ωB97M-V without its VV10 term, in PySCF, with all electrons in x2c-TZVPPall and diffuse functions. The polarisability is the electronic part alone, from the dipole in small static fields. The check that follows covers only the members that are marked as within it. On 16 measured polarisabilities (of hydrides, halides, three metallocenes and OsO4), ωB97M-V is off by a mean of 0.31 Å³ (3.6%), which passes the limit of 6% that was set beforehand, as do its trends."], "members": [{"member": "CoH(cod) (L = cod, 1,5-cyclooctadiene)", "note": "The methods disagree on the spin of CoH(cod): the singlet is lower in B2GP-PLYP-D3(BJ), by up to 0.25 eV. The relaxed CoH(cod) is taken as the triplet in every method. In the reference determinant of B2GP-PLYP-D3(BJ), CoH(cod) is a mixture of spins (⟨S²⟩ is 2.61, against 2.00 for a pure triplet), which makes B2GP-PLYP-D3(BJ) less sure. Its own record has more doubts.", "ωB97M-V": 18.1}, {"member": "CoH(chd) (L = chd, 1,3-cyclohexadiene)", "note": "In the reference determinant of CCSD(T), CoH(chd) is a mixture of spins (⟨S²⟩ is 2.37, against 2.00 for a pure triplet), which makes CCSD(T) and B2GP-PLYP-D3(BJ) less sure.", "ωB97M-V": 14.8}, {"member": "CoH(CO) (L = CO, carbonyl)", "ωB97M-V": 6.92}]}]}